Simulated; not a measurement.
{"formula": "Sc12Co6Sn", "space_group": "Im-3", "property": "Mössbauer parameters", "of": {"nucleus": "119Sn"}, "method": {"name": "r²SCAN", "program": "dft", "known_error": "In our tests its isomer shifts missed 27 measured ones by 0.12 mm/s on average, and its splittings were typically a quarter off, and too large for tin(II)."}, "notes": ["The parameters are for atoms at rest. Velocities are for the γ ray of 23.87 keV.", "The hyperfine field rests on the calculated magnetic order, leaves out its orbital and dipolar parts, and isn't given as a value. At Sb in Pd₂MnSb it was 15% too large (Phys. Rev. C 13, OSTI 7362589).", "The isomer shift is against CaSnO₃ or SnO₂, from the density at the nucleus by a straight line that is fitted to the measured shifts of 27 sites. How well it ranks similar crystals hasn't been tested.", "The values leave out spin–orbit coupling.", "The remaining notes are on the crystal's structure and ground state.", "r²SCAN puts the magnetic metals Cr, Fe and Co too low in energy beside many of their compounds, so one that has been made can seem unstable, most of all where that element is among its competing phases.", "r²SCAN can give a metal moments that are too large, or that the real one lacks, and can choose the wrong order."], "structure": {"cell": {"a": 8.982}, "sites": [["Sc", "24g", 0, 0.198, 0.2969], ["Co", "12e", 0.1186, 0, 0.5], ["Sn", "2a", 0, 0, 0]], "relaxed_in": "r²SCAN", "starting_structure": "a calculated one from the Alexandria database"}, "values": {"sites": {"Sn": {"isomer_shift_mm_per_s": 1.62, "quadrupole_splitting_mm_per_s": 0, "contact_hyperfine_field_T": null}}}, "ground_state": {"method": "r²SCAN", "program": "dft", "energy_above_hull_meV_per_atom": 37, "magnetic_order": "ferrimagnetic"}, "notes_on_the_results": {"notes": ["At Sn the calculation gives a contact hyperfine field of +2.4 T, counted as positive along the crystal's net spin moment.", "By Löwdin's projections, Sn's valence shell holds 1.45 s and 3.70 p electrons. These counts move charge from anions to cations, so they compare only between sites with like neighbours, and to about 0.03 electron. In a few test crystals an s electron was worth about +3.6 mm/s of shift, and a p electron −0.4."]}, "run_times": {"this_property": ["r²SCAN single point with electric field gradients, 2 runs (19 atoms, spin-polarised): 34 s (256 k-points) and 43 s (8×8×8 k-mesh) on 16 vCPUs (AMD EPYC).", "r²SCAN single point (19 atoms, 256 k-points, spin-polarised): 33 s on 16 vCPUs (AMD EPYC).", "Together these used 29 vCPU-minutes."]}}